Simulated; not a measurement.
{"formula": "Pb3SnTe4", "space_group": "Pmn2_1", "property": "phonon spectrum", "method": {"name": "harmonic phonons by finite displacements in r²SCAN+rVV10", "program": "Our DFT code for the forces and phonopy 4.13 for the dynamical matrices, with our own scripts for the force constants, their interpolation and the sums", "known_error": "In our tests of r²SCAN, 11 of 136 crystals with a measured structure had an imaginary mode, and in 7 crystals whose lowest mode was at 20i to 73i cm⁻¹, VASP's lay within 9 cm⁻¹ of it. Those tests had phonopy's usual interpolation, and not this one, which hasn't been tested against measurement. It's least sure for the softest sound waves, which it can make too stiff or too soft, above all in layers, chains or molecules."}, "notes": ["The force constants are from frozen waves at 8 distinct wavevectors, on a superlattice that is at least 13 Å across.", "The LO–TO splitting is from Born charges and ε∞ found by perturbation theory in our DFT code with r²SCAN.", "The optical frequencies at Γ are without the shift of the longitudinal modes.", "The zone's boundary is listed only where a wave doubles the cell.", "A negative frequency is an imaginary one.", "Wavevectors q are in the reciprocal axes of the conventional cell.", "The vibrations are calculated without spin–orbit coupling, which can shift them with such heavy atoms.", "The remaining notes are on the crystal's structure and ground state.", "The ground state's two gaps alone don't show whether spin–orbit coupling has inverted the bands.", "Without spin–orbit coupling, the gap in r²SCAN+rVV10 of a compound of Pb, Bi or Po can be far wider than the real one, as it is in PbTe and Bi₂Te₃.", "With spin–orbit coupling a gap in r²SCAN+rVV10 is usually too narrow, unless the bands are inverted, so it needn't be nearer the real one than the gap without."], "caution": "Some of these results are doubtful; see the notes after them.", "structure": {"cell": {"a": 8.939, "b": 10.896, "c": 6.515}, "sites": [["Pb", "2a", 0, 0.1804, 0], ["Pb", "4b", 0.2262, 0.6602, 0.0023], ["Sn", "2a", 0, 0.8448, 0.514], ["Te", "2a", 0, 0.1789, 0.4941], ["Te", "2a", 0, 0.8781, 0.9784], ["Te", "4b", 0.2256, 0.6465, 0.493]], "relaxed_in": "r²SCAN+rVV10", "starting_structure": "a calculated one from the Alexandria database"}, "values": {"has_imaginary_modes": true, "most_imaginary_frequency_cm-1": -18, "most_imaginary_at": "Γ", "highest_frequency_cm-1": 145, "optical_frequencies_at_gamma_cm-1": [-18, -16, 13, 18, 18, 27, 30, 31, 32, 32, 32, 35, 35, 42, 45, 50, 52, 54, 54, 60, 64, 66, 69, 73, 74, 75, 76, 77, 79, 85, 87, 99, 99, 100, 102, 110, 112, 114, 115, 115, 118, 124, 130, 137, 137], "highest_longitudinal_frequency_at_gamma_cm-1": 144, "frequencies_at_zone_boundary_cm-1": {"q = (1/2, 0, 0)": [-14, -14, 16, 16, 21, 21, 25, 25, 26, 26, 34, 34, 36, 36, 40, 40, 43, 43, 46, 46, 55, 55, 59, 59, 64, 64, 72, 72, 78, 78, 82, 82, 85, 85, 91, 91, 108, 108, 110, 110, 112, 112, 119, 119, 133, 133, 134, 134], "q = (0, 1/2, 0)": [-13, -12, 11, 13, 14, 14, 20, 24, 29, 31, 32, 32, 33, 34, 36, 40, 43, 43, 47, 48, 52, 54, 60, 63, 63, 70, 71, 72, 74, 75, 81, 82, 85, 86, 100, 101, 104, 105, 109, 113, 117, 117, 119, 119, 123, 130, 139, 145], "q = (0, 0, 1/2)": [-4, -4, 16, 16, 24, 24, 24, 24, 34, 34, 49, 49, 52, 52, 55, 55, 62, 62, 64, 64, 66, 66, 77, 77, 78, 78, 97, 97, 100, 100, 104, 104, 104, 104, 106, 106, 111, 111, 114, 114, 119, 119, 123, 123, 129, 129, 136, 136], "q = (0, 1/2, 1/2)": [11, 11, 13, 13, 30, 30, 30, 30, 38, 38, 44, 44, 50, 50, 53, 53, 61, 61, 64, 64, 66, 66, 71, 71, 82, 82, 99, 99, 101, 101, 103, 103, 104, 104, 106, 106, 109, 109, 116, 116, 121, 121, 125, 125, 128, 128, 139, 139], "q = (1/2, 1/2, 0)": [16, 16, 18, 18, 22, 22, 24, 24, 28, 28, 35, 35, 39, 39, 40, 40, 42, 42, 46, 46, 52, 52, 58, 58, 60, 60, 70, 70, 78, 78, 83, 83, 85, 85, 97, 97, 108, 108, 109, 109, 113, 113, 123, 123, 130, 130, 137, 137], "q = (1/2, 0, 1/2)": [17, 17, 20, 20, 28, 28, 36, 36, 41, 41, 42, 42, 50, 50, 55, 55, 61, 61, 64, 64, 66, 66, 73, 73, 80, 80, 92, 92, 99, 99, 103, 103, 104, 104, 108, 108, 110, 110, 114, 114, 119, 119, 122, 122, 132, 132, 133, 133], "q = (1/2, 1/2, 1/2)": [26, 26, 27, 27, 29, 29, 33, 33, 41, 41, 42, 42, 48, 48, 53, 53, 62, 62, 64, 64, 65, 65, 67, 67, 83, 83, 97, 97, 98, 98, 103, 103, 105, 105, 106, 106, 109, 109, 114, 114, 120, 120, 126, 126, 132, 132, 134, 134]}, "dispersion_cm-1": {"(ζ, 0, 0)": {"ζ = 0": [-18, -16, 0, 0, 0, 13, 18, 18, 27, 30, 31, 32, 32, 32, 35, 35, 42, 45, 50, 52, 54, 54, 60, 64, 66, 69, 73, 75, 75, 76, 77, 81, 85, 87, 99, 99, 102, 106, 110, 112, 114, 115, 115, 118, 130, 134, 137, 137], "ζ = 1/4*": [-15, -10, -2, 8, 17, 18, 23, 26, 27, 28, 29, 30, 31, 35, 35, 39, 43, 45, 48, 52, 53, 55, 59, 62, 63, 69, 73, 74, 75, 78, 79, 81, 85, 86, 95, 95, 106, 107, 111, 111, 113, 114, 117, 119, 131, 134, 135, 136], "ζ = 1/2": [-14, -14, 16, 16, 21, 21, 25, 25, 26, 26, 34, 34, 36, 36, 40, 40, 43, 43, 46, 46, 55, 55, 59, 59, 64, 64, 72, 72, 78, 78, 82, 82, 85, 85, 91, 91, 108, 108, 110, 110, 112, 112, 119, 119, 133, 133, 134, 134]}, "(0, ζ, 0)": {"ζ = 0": [-18, -16, 0, 0, 0, 13, 18, 18, 27, 30, 31, 32, 32, 32, 35, 35, 42, 45, 50, 54, 54, 54, 60, 64, 66, 69, 73, 74, 75, 76, 78, 79, 85, 87, 99, 100, 102, 102, 110, 114, 115, 115, 118, 119, 124, 130, 137, 144], "ζ = 1/4*": [-16, -8, -6, 7, 14, 16, 18, 18, 27, 30, 32, 32, 32, 33, 35, 37, 43, 45, 49, 51, 53, 54, 60, 64, 65, 70, 72, 74, 74, 76, 78, 80, 85, 87, 100, 102, 102, 103, 110, 113, 116, 116, 118, 119, 124, 130, 138, 145], "ζ = 1/2": [-13, -12, 11, 13, 14, 14, 20, 24, 29, 31, 32, 32, 33, 34, 36, 40, 43, 43, 47, 48, 52, 54, 60, 63, 63, 70, 71, 72, 74, 75, 81, 82, 85, 86, 100, 101, 104, 105, 109, 113, 117, 117, 119, 119, 123, 130, 139, 145]}, "(0, 0, ζ)": {"ζ = 0": [-18, -16, 0, 0, 0, 13, 18, 18, 27, 30, 31, 32, 32, 34, 35, 35, 45, 46, 50, 52, 54, 57, 64, 66, 69, 73, 74, 74, 76, 77, 79, 85, 87, 99, 99, 100, 102, 110, 112, 114, 115, 115, 118, 120, 124, 130, 137, 137], "ζ = 1/4*": [-14, -4, 10, 13, 16, 17, 27, 30, 32, 34, 41, 43, 47, 47, 47, 48, 52, 53, 54, 55, 55, 59, 70, 70, 76, 77, 88, 88, 90, 90, 93, 96, 99, 101, 102, 102, 103, 111, 113, 114, 117, 118, 119, 120, 126, 130, 136, 137], "ζ = 1/2": [-4, -4, 16, 16, 24, 24, 24, 24, 34, 34, 49, 49, 52, 52, 55, 55, 62, 62, 64, 64, 66, 66, 77, 77, 78, 78, 97, 97, 100, 100, 104, 104, 104, 104, 106, 106, 111, 111, 114, 114, 119, 119, 123, 123, 129, 129, 136, 136]}}, "density_of_states": {"bin_width_cm-1": 10, "percent_of_modes": [1, 5, 9, 9, 10, 8, 7, 5, 6, 8, 10, 9, 5, 6, 0], "percent_imaginary": 1.2}, "mean_frequency_cm-1": null, "zero_point_energy_meV_per_atom": null, "vibrational_entropy_J_per_K_mol_atoms": null, "isochoric_heat_capacity_J_per_K_mol_atoms": null}, "measured": ["Measured on Sn0.25Pb0.75Te (alloy, Fm-3m): highest zone-centre phonon 35.7 cm⁻¹ (film, 300 K, infrared reflectivity)."], "ground_state": {"method": "r²SCAN+rVV10", "program": "our DFT code", "energy_above_hull_meV_per_atom": 155, "magnetic_order": "none"}, "notes_on_the_results": {"notes": ["For the interpolation, each force constant, apart from the dipoles' part, which is summed by Ewald's method, is shared among its pair's periodic images, with weights that fall as the seventh power of their distance, and the shares are then adjusted to meet Born and Huang's conditions of rotational invariance and zero stress. That leaves the modes at the superlattice's own wavevectors as they were calculated.", "There are imaginary modes at 4 of the 8 wavevectors that were calculated. The lowest calculated mode is 18i cm⁻¹ at Γ. It has 48% of its kinetic energy on Te and 45% on Pb, and moves the atoms mostly along a. So the crystal would probably distort at 0 K, unless zero-point motion prevents it. Heat can make such a structure stable, which harmonic phonons can't show.", "The sums over the modes don't count as values, since they need every mode to be real. With every imaginary mode, which is 1.2% of all, taken as a real one of the same size, the sums over the zone give a mean frequency of 73 cm⁻¹, a zero-point energy of 13.5 meV per atom, and at 298 K an entropy of 55.9 and a heat capacity of 24.6 J/(K·mol of atoms).", "The dispersion's lines are in the reciprocal axes of the conventional cell, and run from Γ up to the wave that doubles the primitive cell. A point with * is interpolated, which is least sure for the lowest branches, and can make a real mode imaginary, or an imaginary one real. At ζ = 0 the longitudinal modes have their shift for that direction.", "The remaining notes are on the crystal's structure and ground state.", "Another structure of this formula, one from the Materials Project in space group P4/mmm, lies 151 meV per atom below the crystal."]}, "run_times": {"this_property": ["Our DFT code, r²SCAN+rVV10 single point, 119 runs: from 25 s (16 atoms, 96 k-points) to 1.9 min (32 atoms, 48 k-points) on 16 vCPUs, summing to 2.2 h.", "Our DFT code, r²SCAN DFPT permittivity and Born charges with their ground state (16 atoms, 54 k-points, 250-point k-mesh for the density and further k-points of its own for the field's response): 11 min on 16 vCPUs (AMD EPYC).", "phonopy, phonon spectrum and thermal properties from given force constants (16 atoms): 5 s on 4 vCPUs (Intel Xeon).", "phonopy, phonon spectrum and thermal properties from given force constants (16 atoms): 30 s on 1 vCPU (Intel Xeon).", "phonopy, phonon density of states from given force constants (16 atoms): 4 s on 1 vCPU (Intel Xeon).", "phonopy, phonon dispersion from given force constants (16 atoms): 1 s on 1 vCPU (Intel Xeon).", "Together these used 37 vCPU-hours."]}}